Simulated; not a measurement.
{"material": "amorphous Ti₅₆Ge₃₁Al₇La₆ oxide", "family": "optical oxide films and glasses", "design": {"base": "Ti", "second": "Ge", "second_percent": 31, "third": "Al", "third_percent": 7, "fourth": "La", "fourth_percent": 6}, "nominal_atomic_percent": {"Al": 2.39, "Ge": 10.56, "La": 2.04, "O": 65.93, "Ti": 19.08}, "method": "The learned potential PET-MAD-S 1.6 cooled 6 melts of about 99 atoms (starting temperature 3300 to 3800 K) at 72 to 84 K/ps, with its pressure corrected to DFT's, to 45% of their starting temperature, and then to 300 K in a few ps. r²SCAN+rVV10 then relaxed each glass's atoms and volume at 0 K. Springs kept the hot anions from pairing. So fast a quench leaves more disorder than a real glass has, and the composition may really crystallise or unmix. VASP then calculated the cells in r²SCAN+rVV10 at one k-point, without spin. A cell counts as relaxed if no force is over 0.15 eV/Å. A learned potential proposes how the ions follow a strain or a field, and directions in which it slides are pinned. That can leave one cell's modulus a fifth too high. The moduli are Voigt's averages, an upper bound. Neighbours are counted within 1.32 times the cation's usual distance to its three nearest anions, and their means are over the cations. The mean bond length averages each kind of bond's median. The formation energy is from the elements' crystals and molecules, whose runs had their own cutoff and k-meshes, with no correction. The electrons' responses are plain r²SCAN's. The spectrum is of independent electrons on a finer mesh, with the empty bands raised by HSE06's shift. Tauc's line is fitted where α is 30,000 to 200,000 per cm, and no gap is given where it ends well below the cells' lowest transitions. The index is at 633 nm, from ε∞ in a finite field, with that spectrum's dispersion.", "check_against_measurements": {"summary": "Against measurements on dense films and bulk glasses of oxides and oxynitrides, this method's mean error, and its root-mean-square error in a change, were: density 1% low and 5% (45 cases); Young's modulus 18% low and 21% (29 cases); index 1% high and 3% (34 cases); dielectric constant κ 3% low and 37% (76 cases); Tauc gap 13% low and 23% (31 cases, and 1 with no value). Over amorphous materials of all sorts, they were 1% high and 2% for 50 bond lengths, and 1% high and 13% for 53 coordination numbers. No formation energy or thermal conductivity was compared.", "properties": {"density": {"bar": "met", "least_change_taken_as_resolved": "12%"}, "Young's modulus": {"bar": "missed, with an error in a change of 21% (23% among films), against a bar of 11% and 64% for predicting no change", "least_change_taken_as_resolved": "26%"}, "refractive index": {"bar": "missed, with an error in a change of 4.1% among films, against a bar of 3.5% and 19% for predicting no change", "least_change_taken_as_resolved": "7%"}, "dielectric constant κ": {"bar": "missed, with an error in a change of 37% (45% among films), against a bar of 15% and 90% for predicting no change", "least_change_taken_as_resolved": "57%"}, "Tauc gap": {"bar": "missed, with an error in a change of 23%, against a bar of 9% and 39% for predicting no change", "least_change_taken_as_resolved": "26%"}, "mean bond length": {"bar": "missed, with an error in a change of 2.7% among films, against a bar of 2% and 22% for predicting no change", "least_change_taken_as_resolved": "4%"}, "mean coordination number": {"bar": "missed, with an error in a change of 13% (15% among films), against a bar of 10% and 69% for predicting no change", "least_change_taken_as_resolved": "17%"}}}, "density_g_per_cm3": {"mean": 4.125, "standard_error": 0.054, "cells": 6}, "youngs_modulus_gpa": {"mean": 94.23, "standard_error": 5.643, "cells": 6}, "refractive_index": {"mean": 2.091, "standard_error": 0.016, "cells": 4}, "static_dielectric_constant": {"mean": 17.298, "standard_error": 0.603, "cells": 4}, "tauc_gap_ev": {"mean": 4.261, "standard_error": 0.115, "cells": 4}, "mean_coordination": {"mean": 5.227, "standard_error": 0.066, "cells": 6}, "mean_bond_length_angstrom": {"mean": 1.939, "standard_error": 0.01, "cells": 6}, "formation_energy_ev_per_atom": {"mean": -2.818, "standard_error": 0.009, "cells": 6}, "reuss_lower_bound_on_youngs_modulus_gpa": 84.294, "neighbours": {"Al": {"O": {"number": 4.429, "median_distance_angstrom": 1.802}}, "Ge": {"O": {"number": 4.333, "median_distance_angstrom": 1.774}}, "La": {"O": {"number": 8.0, "median_distance_angstrom": 2.538}}, "O": {"Al": {"number": 0.158, "median_distance_angstrom": 1.802}, "Ge": {"number": 0.695, "median_distance_angstrom": 1.774}, "La": {"number": 0.244, "median_distance_angstrom": 2.538}, "Ti": {"number": 1.603, "median_distance_angstrom": 1.932}}, "Ti": {"O": {"number": 5.526, "median_distance_angstrom": 1.932}}}, "spectrum": {"note": "Near and below the gap it includes the defect states that so fast a quench leaves.", "photon_energy_ev": [3.3, 3.8, 4.3, 4.8, 5.3, 5.8, 6.3, 6.8, 7.3], "epsilon_2": [0.0, 0.0, 0.075, 0.852, 2.776, 4.242, 4.486, 4.328, 4.276]}, "notes_on_the_results": {"remarks": ["HSE06's highest filled and lowest empty levels at Γ, which may be a defect's, lie 4.03, 4.46, 4.28, 4.17 eV apart in the cells. It puts the six levels on each side of the gap 1.23 eV further apart, on average, than r²SCAN does.", "Tauc's line is fitted to the cells' mean r²SCAN spectrum of independent electrons, raised by that much, where α is 30,000 to 200,000 cm⁻¹. α first reaches 10,000 cm⁻¹ at 4.40 eV and 100,000 cm⁻¹ at 4.90 eV.", "The cells' own indices are 2.128, 2.051, 2.093, 2.093, and those cells' mean density is 4.103 g/cm³."]}, "run_times": ["melt and quench on the learned potential PET-MAD-S 1.6 (with VASP's single points, to correct its pressure), 6 runs (97 to 102 atoms): 7,145 to 12,545 s each on 4 vCPUs (AMD EPYC).", "r²SCAN+rVV10 relaxation in VASP, 6 runs (97 to 102 atoms): 611 to 2,698 s each on 16 vCPUs (AMD EPYC, Intel Xeon).", "r²SCAN response to a field in VASP, 4 runs (97 to 102 atoms): 2,455 to 3,629 s each on 16 vCPUs (AMD EPYC).", "r²SCAN+rVV10 force constants in VASP, 4 runs (97 to 102 atoms): 1,290 to 2,768 s each on 16 vCPUs (AMD EPYC, Intel Xeon).", "r²SCAN+rVV10 elastic constants in VASP, 6 runs (97 to 102 atoms): 2,533 to 3,428 s each on 16 vCPUs (AMD EPYC, Intel Xeon).", "HSE06 levels in VASP, 4 runs (97 to 102 atoms): 399 to 564 s each on 16 vCPUs (AMD EPYC).", "r²SCAN optical spectrum in VASP, 4 runs (97 to 102 atoms): 1,094 to 1,670 s each on 16 vCPUs (AMD EPYC)."]}